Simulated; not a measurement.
{"formula": "ZrSiO4", "space_group": "I4_1/a", "property": "point defect", "of": {"defect": "interstitial H"}, "method": {"name": "HSE06 supercell at one k-point, with the atoms held where r²SCAN left them after a search in PBEsol, and corrected for its size", "program": "VASP 6.6.1, with our DFT code for the band gap and the permittivities, and pydefect 0.10.1 for the correction", "known_error": "Hydrogen's levels were 0.09 eV from measured ones on average in eight semiconductors, though in wide gaps it came out deep where a shallow state is also seen."}, "notes": ["Charges from +1 to −1 were calculated, in a supercell of 96 atoms whose images lie 9.5 Å apart. There, at one mean-value k-point, away from Γ, VASP relaxed ten defect structures with PBEsol, and then, with r²SCAN, the best at each charge that the defect held. A relaxation stops, often at its first step in the second functional, once it is predicted to gain under 4 meV more in the first or 8 meV in the second, and that gain is counted. One that runs out of steps may have up to 50 meV left. The size correction (after Kumagai and Oba) uses a static permittivity of 13.6 to 15.6 by axis.", "Only its likeliest places were calculated, so a lower one may have been missed. Only the nearest neighbours are listed, so longer bonds may be left out.", "The remaining notes are on the crystal's structure and ground state.", "The measured crystal that matches it was made under high pressure, and may be only metastable at normal pressure.", "A real form can lie above another if it is made at high pressure or temperature. DFT can also misrank two forms, as r²SCAN puts rutile above anatase, and hcp Co above bcc.", "The gap in r²SCAN is typically 20 to 30% too narrow, by our tests."], "caution": "Some of these results are doubtful; see the notes after them.", "values": {"host_band_gap_eV": 5.98, "stable_charges": [1, -1], "transition_levels": [{"charges": "+1/-1", "above_valence_band_eV": 4.68, "below_conduction_band_eV": 1.3}]}, "structure": {"origin_choice": 2, "cell": {"a": 4.739, "c": 10.534}, "sites": [["Zr", "4a", 0, 0.25, 0.125], ["Si", "4b", 0, 0.25, 0.625], ["O", "16f", 0.1569, 0.0087, 0.2977]], "relaxed_in": "r²SCAN", "starting_structure": "a measured one from the Crystallography Open Database"}, "ground_state": {"method": "r²SCAN", "program": "our DFT code", "energy_above_hull_meV_per_atom": 69, "magnetic_order": "none"}, "notes_on_the_results": {"notes": ["VASP then ran HSE06 on four of the defect's structures and on the perfect cell, with the atoms held. Those are the states that were stable in r²SCAN or might become so, and the hybrid hasn't tested any other charge. The valence-band top is the perfect cell's highest level, moved by r²SCAN's step from its k-point to the true top, and the gap of 6.0 eV is HSE06's by our DFT code.", "As the Fermi level rises through the gap, the defect's charge goes from +1 to −1. (+1/−1) lies 4.68 eV above the valence-band top and 1.30 eV below the conduction-band bottom. It takes more than one electron at once (negative U), and there the charge 0 lies 0.54 eV higher.", "Counting from the valence-band top, the study from r²SCAN's energies, in the same gap, has (+1/−1) at 4.62 eV.", "At a charge of +1, it has 1 O at 1.04 Å. At a charge of −1, it has 1 Si at 1.46 Å.", "HSE06 often makes so wide a gap too narrow, by a few tenths of an eV or, in the widest, by over 2 eV, so levels may lie further from one edge or both than is given, and one just inside the true gap may be missed.", "The remaining notes are on the crystal's structure and ground state.", "The crystal lies 69 meV per atom above another structure of this formula, a measured one (COD 9005518) in space group I4_1/amd."]}, "run_times": {"this_property": ["Our DFT code, r²SCAN single point (12 atoms, 75 k-points): 5 s on 4 vCPUs (AMD EPYC).", "Our DFT code, HSE06 single point with band energies (12 atoms, 4×4×4 k-mesh, bands at 2 k-points): 21 s on 16 vCPUs (AMD EPYC).", "Our DFT code, r²SCAN single point with band energies (12 atoms, 147 k-points, bands at 4 k-points): 6 s on 4 vCPUs (AMD EPYC).", "Our DFT code, r²SCAN DFPT Γ-point phonons, permittivity and Born charges with their ground state (12 atoms, 75 k-points, further k-points of its own for the field's response): 12 s on 16 vCPUs (AMD EPYC).", "pydefect, finite-size charge corrections, 20 runs: 2 to 4 s each on 4 vCPUs (AMD EPYC), summing to 58 s.", "Its runs, timed or not, include those on the perfect crystal, and the semilocal search for the defect's structures."]}}